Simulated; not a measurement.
{"material": "R-3m Sb(0001) on Pm-3m VIr₃(110)", "family": "joints between two conductors", "design": {"substrate": "VIr3", "film": "Sb", "fit": 1}, "method": "One abrupt interface between two stoichiometric slabs in vacuum, at 0 K, with the film strained to the substrate. Indices are on the axes of each space group's standard setting. Each crystal was relaxed beforehand in r²SCAN+rVV10 in VASP. The learned potential PET-MAD ranked its faces and endings, and with D3 chose the arrangement, and but for magnetic metals and some other magnets set the film's thinning and inner displacements and each slab's far face, which DFT holds as they are. r²SCAN+rVV10 in our DFT code (PAW, 480 eV, dipole correction) relaxed up to 6 Å on each side of the interface, and the same atoms of each slab alone, for up to three pairs of endings. The values are those of the pair with the highest work of separation less the cost of its two cuts, which is the potential's less what the bare slabs gain in DFT.", "check_against_measurements": {"summary": "The works were compared with published values for 30 pairs. The 6 pairs of solid elements, whose values rest on estimated surface energies, were 0.27 J/m² off (root mean square), but the 24 of a metal on a carbide, nitride or boride, mostly measured as liquid drops and then raised by 28% (the median by which the solid metals' calculated surface energies exceed their liquids' measured surface tensions), were 1.3 J/m² too high on average, and their differences hardly beat predicting none (1.15 against 1.26 J/m²). The work functions of 41 faces, nearly all of elements, were 0.31 eV off, and 0.11 eV too low on average. Works between other compounds, and the distance, are unchecked. About a fifth of the library was added after this comparison: most of its magnets, ordered alloys and semimetals, every crystal of over 24 atoms, and those with Pr, Nd or a noble gas.", "properties": {"work of separation": {"bar": "missed, with an error in a change of 1.18 J/m², against a bar of 0.45 and 1.44 for predicting no change", "least_change_taken_as_resolved": "1.45 J/m²"}, "contact potential": {"bar": "missed, with an error in a change of 0.41 eV, against a bar of 0.30 and 0.82 for predicting no change", "least_change_taken_as_resolved": "0.45 eV"}}}, "warnings": ["Nothing tests how far the two crystals would react in time, or whether this interface could be grown. Other faces, endings or oxygen contents can give very different values."], "caution": "Some of these results are doubtful; see the notes after them.", "substrate": {"formula": "VIr3", "space_group": "Pm-3m", "lattice_lengths_A": [3.8, 3.8, 3.8], "face": "(110)", "cells_in_the_ending": 1, "outer_planes_before_relaxing": "Ir₂, VIr at 1.3 Å, Ir₂ at 2.7 Å", "on_the_relaxed_bare_face": "each element's outermost atom lies at a depth of 0.0 Å for Ir and 1.1 Å for V", "bare_work_function_eV": 4.73}, "film": {"formula": "Sb", "space_group": "R-3m", "lattice_lengths_A": [4.33, 4.33, 11.337], "face": "(0001)", "cells_in_the_ending": 1, "outer_planes_before_relaxing": "Sb, Sb at 1.5 Å", "note": "The lattice lengths are the unstrained crystal's, and the bare levels the strained film's.", "bare_work_function_eV": 4.3}, "fit": "5 cells of Sb(0001) on 4 of VIr₃(110), with [10-10] along [001], in 81.7 Å² and 120 atoms; the film is strained by +1.3% and −0.7% in the plane and −0.4% along its normal", "values": {"work_of_separation_J_per_m2": 3.25, "shortest_distance_across_A": 2.66, "contact_potential_eV": -0.43}, "standard_errors": {}, "definitions": {"work_of_separation_J_per_m2": "The energy to part the interface into two relaxed slabs, with the film still strained.", "shortest_distance_across_A": "The shortest distance between an atom of the substrate and one of the film.", "contact_potential_eV": "The film's work function less the substrate's, on the bare faces that join."}, "search": ["the learned potential PET-MAD, with D3's dispersion, relaxed 32 placings of 2 pairs of endings, and has a work of separation of 3.16 J/m² for this one", "VIr₃ ends, before relaxing and in one cell of its face, in Ir₂, VIr at 1.3 Å, Ir₂ at 2.7 Å", "Sb ends, before relaxing and in one cell of its face, in Sb, Sb at 1.5 Å"], "other_endings": ["in the same DFT with VIr₃ ending in VIr, Ir₂ at 1.3 Å, VIr at 2.7 Å, which ranks 1.30 J/m² behind: contact potential −0.03 eV and work of separation 1.94 J/m², with a bare work function of 4.33 eV for VIr₃ and Sb–Ir nearest across (its joined cell's furthest atom, of Sb, moved 0.37 Å)"], "bonding": "shortest distance across 2.66 Å (Sb–Ir, the film's atom first); contacts within 1.17 times their covalent radii and 0.7 Å of both atoms' shortest: Sb–Ir 29.4 per nm² at 2.66–2.87 Å, Sb–V 4.9 per nm² at 2.77–2.84 Å", "structure": {"cell_A": [[-7.599, 0.0, 0.0], [-3.8, -10.747, 0.0], [0.0, 0.0, 40.32]], "symbols": "V Ir Ir Ir V Ir Ir Ir V Ir Ir Ir V Ir Ir Ir V Ir Ir Ir V Ir Ir Ir V Ir Ir Ir V Ir Ir Ir V Ir Ir Ir V Ir Ir Ir V Ir Ir Ir V Ir Ir Ir V Ir Ir Ir V Ir Ir Ir V Ir Ir Ir V Ir Ir Ir V Ir Ir Ir V Ir Ir Ir V Ir Ir Ir V Ir Ir Ir Sb Sb Sb Sb Sb Sb Sb Sb Sb Sb Sb Sb Sb Sb Sb Sb Sb Sb Sb Sb Sb Sb Sb Sb Sb Sb Sb Sb Sb Sb Sb Sb Sb Sb Sb Sb Sb Sb Sb Sb", "substrate_atoms": 80, "positions_from_the_learned_potential_A": [[-7.6, -2.68, 6.84], [-7.6, -5.38, 6.75], [-5.7, -1.35, 7.89], [-5.7, -4.02, 7.89], [-7.6, -5.37, 9.31], [-7.6, -2.69, 9.31], [-5.7, -4.03, 10.64], [-5.7, -1.34, 10.64], [-7.6, -2.69, 11.99], [-7.6, -5.37, 11.99], [-5.7, -1.34, 13.34], [-5.7, -4.03, 13.34], [-7.6, -5.37, 14.73], [-7.6, -2.69, 14.68], [-5.69, -4.04, 16.02], [-5.7, -1.33, 16.02], [-7.6, -2.7, 17.29], [-7.6, -5.36, 17.35], [-5.73, -1.36, 18.69], [-5.65, -4.02, 18.71], [-3.8, -2.68, 6.84], [-3.8, -5.38, 6.75], [-1.9, -1.35, 7.89], [-1.9, -4.02, 7.89], [-3.8, -5.37, 9.31], [-3.8, -2.69, 9.31], [-1.9, -4.03, 10.64], [-1.9, -1.34, 10.64], [-3.8, -2.69, 11.99], [-3.8, -5.37, 11.99], [-1.9, -1.34, 13.34], [-1.9, -4.03, 13.34], [-3.8, -5.38, 14.71], [-3.8, -2.68, 14.68], [-1.91, -4.04, 16.01], [-1.9, -1.34, 16.02], [-3.8, -2.68, 17.36], [-3.8, -5.38, 17.33], [-1.87, -1.36, 18.69], [-1.92, -4.01, 18.68], [-7.6, -8.06, 6.84], [-3.8, -0.0, 6.75], [-5.7, -6.73, 7.89], [-5.7, -9.4, 7.89], [-7.6, -10.75, 9.31], [-7.6, -8.06, 9.31], [-5.7, -9.41, 10.64], [-5.7, -6.72, 10.64], [-7.6, -8.06, 11.99], [-7.6, -10.75, 11.99], [-5.7, -6.72, 13.34], [-5.7, -9.4, 13.34], [-3.8, -0.0, 14.72], [-7.6, -8.06, 14.68], [-5.71, -9.41, 16.02], [-5.7, -6.71, 16.02], [-7.6, -8.06, 17.3], [-3.8, -0.01, 17.35], [-5.7, -6.73, 18.71], [-5.7, -9.39, 18.7], [-3.8, -8.06, 6.84], [-0.0, -0.0, 6.75], [-9.5, -6.73, 7.89], [-9.5, -9.4, 7.89], [-11.4, -10.75, 9.31], [-3.8, -8.06, 9.31], [-9.5, -9.41, 10.64], [-9.5, -6.72, 10.64], [-3.8, -8.06, 11.99], [-3.8, -10.75, 11.99], [-9.5, -6.72, 13.34], [-9.5, -9.4, 13.34], [-7.6, -0.0, 14.72], [-3.8, -8.06, 14.68], [-9.5, -9.41, 16.01], [-9.5, -6.71, 16.01], [-3.8, -8.06, 17.35], [-3.8, -10.73, 17.33], [-9.5, -6.74, 18.68], [-9.5, -9.4, 18.7], [-8.66, -7.53, 33.57], [-9.94, -9.68, 32.07], [-3.63, -7.54, 29.76], [-4.91, -9.68, 28.27], [-9.98, -9.68, 26.02], [-3.68, -7.54, 24.55], [-8.79, -7.55, 22.63], [-3.82, -8.12, 20.22], [-4.86, -9.68, 33.57], [-2.34, -1.08, 32.07], [-7.43, -9.69, 29.76], [-4.91, -1.09, 28.27], [-2.38, -1.09, 26.02], [-7.48, -9.63, 24.5], [-1.57, -0.02, 21.0], [-3.8, -2.49, 20.24], [-8.66, -3.24, 33.57], [-2.34, -5.38, 32.07], [-3.63, -3.24, 29.76], [-4.91, -5.38, 28.27], [-2.38, -5.38, 26.02], [-3.67, -3.23, 24.55], [-1.2, -3.21, 22.66], [-2.39, -5.35, 20.96], [-4.86, -1.09, 33.57], [-6.14, -3.23, 32.07], [-7.43, -1.09, 29.76], [-8.71, -3.24, 28.27], [-6.18, -3.24, 26.02], [-7.47, -1.13, 24.53], [-6.07, -0.0, 21.0], [-7.57, -2.8, 20.08], [-4.86, -5.39, 33.57], [-6.14, -7.53, 32.07], [-7.43, -5.39, 29.76], [-8.71, -7.53, 28.27], [-6.18, -7.53, 26.02], [-7.52, -5.39, 24.35], [-5.38, -5.36, 21.0], [-7.59, -8.08, 20.09]], "relaxed_positions_A": [[-7.6, -2.68, 6.84], [-7.6, -5.38, 6.75], [-5.7, -1.35, 7.89], [-5.7, -4.02, 7.89], [-7.6, -5.37, 9.31], [-7.6, -2.69, 9.31], [-5.7, -4.03, 10.64], [-5.7, -1.34, 10.64], [-7.6, -2.69, 11.99], [-7.6, -5.37, 11.99], [-5.7, -1.34, 13.34], [-5.7, -4.03, 13.34], [-7.59, -5.37, 14.75], [-7.6, -2.69, 14.67], [-5.7, -4.03, 16.01], [-5.71, -1.34, 16.01], [-7.61, -2.68, 17.31], [-7.6, -5.36, 17.34], [-5.72, -1.34, 18.69], [-5.66, -4.03, 18.72], [-3.8, -2.68, 6.84], [-3.8, -5.38, 6.75], [-1.9, -1.35, 7.89], [-1.9, -4.02, 7.89], [-3.8, -5.37, 9.31], [-3.8, -2.69, 9.31], [-1.9, -4.03, 10.64], [-1.9, -1.34, 10.64], [-3.8, -2.69, 11.99], [-3.8, -5.37, 11.99], [-1.9, -1.34, 13.34], [-1.9, -4.03, 13.34], [-3.81, -5.37, 14.73], [-3.8, -2.68, 14.66], [-1.9, -4.04, 16.0], [-1.9, -1.34, 16.01], [-3.79, -2.69, 17.38], [-3.8, -5.38, 17.32], [-1.86, -1.34, 18.71], [-1.93, -4.03, 18.69], [-7.6, -8.06, 6.84], [-3.8, -0.0, 6.75], [-5.7, -6.73, 7.89], [-5.7, -9.4, 7.89], [-7.6, -10.75, 9.31], [-7.6, -8.06, 9.31], [-5.7, -9.41, 10.64], [-5.7, -6.72, 10.64], [-7.6, -8.06, 11.99], [-7.6, -10.75, 11.99], [-5.7, -6.72, 13.34], [-5.7, -9.4, 13.34], [-3.8, 0.0, 14.75], [-7.6, -8.06, 14.67], [-5.71, -9.41, 16.01], [-5.71, -6.71, 16.01], [-7.61, -8.05, 17.3], [-3.8, -0.02, 17.33], [-5.71, -6.71, 18.71], [-5.7, -9.4, 18.7], [-3.8, -8.06, 6.84], [-0.0, -0.0, 6.75], [-9.5, -6.73, 7.89], [-9.5, -9.4, 7.89], [-11.4, -10.75, 9.31], [-3.8, -8.06, 9.31], [-9.5, -9.41, 10.64], [-9.5, -6.72, 10.64], [-3.8, -8.06, 11.99], [-3.8, -10.75, 11.99], [-9.5, -6.72, 13.34], [-9.5, -9.4, 13.34], [-7.6, -0.0, 14.74], [-3.8, -8.06, 14.67], [-9.49, -9.41, 16.01], [-9.5, -6.71, 16.0], [-3.79, -8.06, 17.39], [-3.81, -10.73, 17.32], [-9.48, -6.72, 18.69], [-9.5, -9.41, 18.71], [-8.62, -7.55, 33.64], [-9.9, -9.7, 32.15], [-3.59, -7.55, 29.83], [-4.87, -9.7, 28.35], [-9.94, -9.7, 26.1], [-3.63, -7.56, 24.61], [-8.77, -7.56, 22.67], [-3.83, -8.11, 20.19], [-4.82, -9.7, 33.64], [-2.3, -1.1, 32.15], [-7.39, -9.7, 29.83], [-4.87, -1.1, 28.35], [-2.34, -1.1, 26.1], [-7.41, -9.65, 24.56], [-1.53, -0.02, 21.03], [-3.81, -2.48, 20.21], [-8.62, -3.25, 33.64], [-2.3, -5.4, 32.15], [-3.59, -3.25, 29.83], [-4.87, -5.4, 28.35], [-2.34, -5.4, 26.1], [-3.63, -3.24, 24.6], [-1.16, -3.22, 22.68], [-2.37, -5.36, 21.01], [-4.82, -1.1, 33.64], [-6.1, -3.25, 32.15], [-7.39, -1.1, 29.83], [-8.67, -3.25, 28.35], [-6.14, -3.25, 26.1], [-7.4, -1.15, 24.58], [-6.06, -0.0, 21.03], [-7.58, -2.79, 20.08], [-4.82, -5.4, 33.64], [-6.1, -7.55, 32.15], [-7.39, -5.4, 29.83], [-8.67, -7.55, 28.35], [-6.14, -7.55, 26.1], [-7.44, -5.4, 24.41], [-5.4, -5.36, 21.02], [-7.59, -8.08, 20.09]], "largest_force_eV_per_A": 0.019}, "notes_on_the_results": {"warnings": ["Sb has few states at its Fermi level, which its faces, strain or doping can therefore move, and it's calculated without spin–orbit coupling.", "The joined cell has rearranged, moving an atom of Sb in Sb by 2.3 Å, and another search could end elsewhere."]}, "run_times": ["structure search with the learned potential PET-MAD and D3 (120 atoms): 143 s on 16 vCPUs (Intel Xeon).", "r²SCAN+rVV10 relaxation of a slab in our DFT code, 5 runs (40 to 120 atoms): 48 to 279 s each on 16 vCPUs (AMD EPYC).", "r²SCAN+rVV10 single point of a slab in our DFT code, 2 runs (120 atoms): 231 to 256 s each on 60 vCPUs (Intel Xeon).", "r²SCAN+rVV10 single point of a slab in our DFT code, 3 runs (40 to 80 atoms): 51 to 162 s each on 16 vCPUs (AMD EPYC)."]}